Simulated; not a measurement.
{"formula": "Rh2TiSn", "space_group": "I4/mmm", "property": "relaxed structure and ground state", "method": {"name": "PBE", "program": "VASP 6.6.1", "in_general": "The crystal is relaxed with density functional theory in VASP, a plane-wave PAW code, using PBE, a GGA functional, with spin. DFT starts from a learned potential's guess (PET-MAD or PET-OMat) where that lies near the starting structure, and from the starting structure too where the guess goes far. A few collinear magnetic orders are tried wherever a moment survives, and the relaxation keeps the starting symmetry unless such an order lowers it. All this is at 0 K, for perfectly ordered crystals, without zero-point energy, spin–orbit coupling, a Hubbard U or long-range dispersion forces. VASP gives the energies, forces and stresses, and our own optimiser moves the atoms and the cell, with the stress corrected for the finite cutoff."}, "structure": {"cell": {"a": 4.146, "c": 7.379}, "sites": [["Rh", "4d", 0, 0.5, 0.25], ["Ti", "2a", 0, 0, 0], ["Sn", "2b", 0, 0, 0.5]], "relaxed_in": "PBE", "starting_structure": "a calculated one from the Open Quantum Materials Database", "before_relaxation": {"space_group": "I4/mmm", "cell": {"a": 4.146, "c": 7.364}, "sites": [["Rh", "4d", 0, 0.5, 0.25], ["Ti", "2a", 0, 0, 0], ["Sn", "2b", 0, 0, 0.5]]}}, "values": {"volume_Å3_per_atom": 15.86, "density_g_per_cm3": 9.75, "formation_energy_eV_per_atom": -0.717, "band_gap_eV": 0.0, "magnetic_order": "none"}, "notes_on_the_results": {"notes": ["Relaxed Rh₂TiSn: space group I4/mmm, 4 atoms in the primitive cell, 15.86 Å³ per atom, 9.75 g/cm³", "Neighbours: Rh has 4 Ti at 2.78 Å, 4 Sn at 2.78 Å and 4 Rh at 2.93 Å [cuboctahedron]. Ti has 8 Rh at 2.78 Å and 4 Sn at 2.93 Å [cuboctahedron]. Sn has 8 Rh at 2.78 Å and 4 Ti at 2.93 Å [cuboctahedron].", "Formation energy: −0.717 eV per atom, from fcc Rh (space group Fm-3m), hcp Ti (space group P6_3/mmc) and grey Sn (space group Fd-3m).", "Magnetism: no moments. No lower state came from starting with parallel spins.", "Band gap (PBE): none, so it is a metal. The density of states at the Fermi level, averaged over about 0.1 eV, is 0.52 per eV per atom."]}, "run_times": {"this_calculation": ["The learned potential PET-MAD, first guess at the structure, which DFT may not use (4 atoms): 10 s on 4 vCPUs (Intel Xeon).", "VASP, PBE single point, 3 runs (4 atoms, light settings): from 16 s (432 k-points) to 32 s (432 k-points, spin-polarised) on 16 vCPUs, summing to 72 s.", "The learned potential PET-OMat, finite-difference Hessian to precondition DFT's relaxation, 2 runs (4 atoms): 7 to 8 s each on 4 vCPUs (Intel Xeon).", "VASP, PBE relaxation, 2 runs (4 atoms, 3 steps): 73 s (7×7×7 k-mesh) and 2.5 min (2,025 k-points) on 16 vCPUs (AMD EPYC).", "VASP, PBE single point with band energies (4 atoms, 800 k-points, bands at 199 k-points): 71 s on 16 vCPUs (AMD EPYC).", "Together these used 99 vCPU-minutes."]}}